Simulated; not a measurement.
{"formula": "Hg3MnS2F6", "space_group": "P-3m1", "property": "relaxed structure and formation energy", "method": {"name": "r²SCAN+U+rVV10 (U = 1.7 eV on Mn)", "program": "dft", "known_error": "On oxides and halides with a U in our tests, it missed measured formation enthalpies by 0.03 eV per atom and volumes by 2% on average; but in 131 F-rich crystals, r²SCAN+rVV10, mostly without a U, made every volume smaller than the measured one, by 6% on average. Its competing phases and elements may have used any of our builds. Put on one zero, their energies agreed within 0.13 meV per atom in nine of ten, but about one magnetic run in fifty ended in another state."}, "notes": ["A learned potential took the relaxation's first steps, and DFT finished it. No distortion of lower symmetry was looked for, except any that an order of spins or orbitals brings, so the crystal may be unstable against one.", "The values with spin–orbit coupling rest on a further run, with no atom moved and the spins started along c. All the others leave it out.", "The hull is built from a list of measured and predicted phases of these elements, in the same method. Most of those were relaxed by a learned potential and then loosely by DFT, which in a few left the potential's cell as it was.", "The energies of the metals with a U, and of O₂, F₂ and Cl₂, each have a shift that is fitted to measured formation enthalpies.", "In our tests on fluorides of Cr and Co, the method favoured the metal's higher valence by about 0.2 eV per metal atom, which bears on the energy above the hull.", "Our list of phases has no other structure of this formula, so none was compared.", "In our tests on five chlorides and bromides, the gap in r²SCAN with a U was up to 1.5 eV too narrow. We have tested no fluoride, whose gap may be several eV too narrow.", "r²SCAN+U+rVV10 can choose the wrong magnetic order, or give one to a crystal that really has none."], "caution": "Some of these results are doubtful; see the notes after them.", "structure": {"cell": {"a": 7.409, "c": 4.459}, "sites": [["Hg", "3e", 0.5, 0, 0], ["Mn", "1b", 0, 0, 0.5], ["S", "2d", "1/3", "2/3", 0.2255], ["F", "6i", 0.1168, 0.8832, 0.2721]], "relaxed_in": "r²SCAN+U+rVV10 (U = 1.7 eV on Mn)", "before_relaxation": {"source": "a calculated one, made by putting other elements into a structure from the Materials Project or the Crystallography Open Database and relaxing it with the learned potential PET-OMat", "space_group": "P-3m1", "cell": {"a": 7.536, "c": 4.931}, "sites": [["Hg", "3e", 0.5, 0, 0], ["Mn", "1b", 0, 0, 0.5], ["S", "2d", "1/3", "2/3", 0.1979], ["F", "6i", 0.117, 0.883, 0.2871]]}}, "values": {"formation_energy_eV_per_atom": -1.606, "energy_above_hull_meV_per_atom": 50, "band_gap_eV": 3.28, "gap_is_direct": true, "least_direct_gap_eV": 3.28, "density_g_per_cm3": 6.54, "volume_Å3_per_atom": 17.67, "magnetic_order": "ferromagnetic", "kind_of_order_is_decided_in_this_method": false, "net_moment_μB_per_formula_unit": 3.0, "formation_energy_with_spin_orbit_eV_per_atom": -1.605, "band_gap_with_spin_orbit_eV": 3.23, "dimensions_of_bonding": 2, "is_polar": false, "nearest_neighbours_Å": {"Mn–F": 1.81, "Hg–S": 2.36}, "neighbours": {"Hg": "2 S at 2.36 Å (180° apart)", "Mn": "6 F at 1.81 Å [MnF₆ octahedron]", "S": "3 Hg at 2.36 Å", "F": "1 Mn at 1.81 Å"}, "shortest_distances_of_other_pairs_Å": {"Hg–Hg": 3.7}, "lowest_mixture_of_other_formulas": [{"formula": "Hg2Mn2SF6", "space_group": "Fd-3m", "share_of_atoms": 0.458, "formation_energy_eV_per_atom": -2.157, "structure_is_from": "the Materials Project"}, {"formula": "Hg3S2F2", "space_group": "I2_13", "share_of_atoms": 0.359, "formation_energy_eV_per_atom": -0.915, "structure_is_from": "the Materials Project"}, {"formula": "SF6", "space_group": "C2/m", "share_of_atoms": 0.157, "formation_energy_eV_per_atom": -1.936, "structure_is_from": "the Materials Project"}, {"formula": "HgF", "space_group": "I4/mmm", "share_of_atoms": 0.026, "formation_energy_eV_per_atom": -1.363, "structure_is_from": "the Materials Project"}], "energy_above_that_mixture_meV_per_atom": 50}, "notes_on_the_results": {"notes": ["Another state ties with parallel spins, which are shown by convention.", "The lowest orders that were compared lie within 1 meV per magnetic atom of each other, so in this method the crystal would order only below about 10 K, if at all, unless other pairs of spins couple more strongly.", "The strongest bonds, judged by their lengths, form layers and separate MnF₆ groups, and the shortest contact between those is S–F at 2.79 Å.", "The formation energy is relative to solid Hg, Mn's fitted energy, orthorhombic S₈ and F₂'s fitted energy.", "The magnetic order is undecided, since the lowest states are too close to rank with confidence.", "The gap depends on the order: in r²SCAN+U+rVV10 and on the same k-points, another state, with opposed spins and no net moment, has a gap that is 0.13 eV wider.", "Occupations of the d shells' natural orbitals, out of 1 for each spin, with U = 1.7 eV on Mn: Mn, majority 0.99 × 3, 0.40 × 2 and minority 0.29 × 2, 0.13 × 3.", "The band gap is direct, at Γ. Both edges of the gap belong to the majority spin."]}, "run_times": {"relaxation_and_ground_state": ["r²SCAN+U+rVV10 single point, 6 runs (spin-polarised): from 12 s (12 atoms, 45 k-points, light settings) to 22 s (24 atoms, 3×3×3 k-mesh, light settings) on 4 vCPUs (Intel Xeon), summing to 1.8 min.", "r²SCAN+U+rVV10 single point, 6 runs (spin-polarised, light settings): from 6 s (12 atoms, 144 k-points) to 48 s (24 atoms, 72 k-points) on 16 vCPUs, summing to 95 s.", "r²SCAN+U+rVV10 relaxation, 5 runs (spin-polarised): from 6 s (12 atoms, 45 k-points, 2 steps) to 34 s (24 atoms, 5×5×5 k-mesh, 2 steps) on 16 vCPUs, summing to 96 s.", "r²SCAN+U+rVV10 single point (12 atoms, 45 k-points, light settings): 27 s on 4 vCPUs (Intel Xeon).", "r²SCAN+U+rVV10 single point with band energies, 2 runs (12 atoms, 250 k-points, spin-polarised): 13 s (bands at 3 k-points) and 23 s (bands at 55 k-points) on 16 vCPUs (Intel Xeon).", "r²SCAN+U+rVV10 single point with band energies (12 atoms, 36 k-points, bands at 11 k-points, spin-polarised): 21 s on 4 vCPUs (Intel Xeon).", "r²SCAN+U+rVV10+SOC single point with band energies (12 atoms, 36 k-points, bands at 11 k-points): 8 s on 16 vCPUs (AMD EPYC).", "Together these used 73 vCPU-minutes."]}}